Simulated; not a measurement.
{"formula": "K3IrF8", "space_group": "I4/mmm", "property": "spin–orbit splittings at the band edges", "method": {"name": "r²SCAN with spin–orbit coupling", "program": "dft", "known_error": "In our tests on 11 semiconductors with no atom heavier than tellurium, r²SCAN's split-off energies were typically 5% under the measured ones (in Carrier and Wei, arXiv:cond-mat/0403409), while its gaps are usually too narrow, and its spin splittings have had only one test against measurement (Sakano et al., arXiv:1205.3005)."}, "notes": ["The bands, and so the gap, were made self-consistent with spin–orbit coupling, with no atom moved.", "The crystal has an inversion, which with time reversal keeps every level twofold, so no band's spins are split.", "Coordinates of k are in the reciprocal axes of the conventional cell.", "The remaining notes are on the crystal's structure and ground state.", "In our tests on compounds of Rh, Ir, Pd, Pt or Au with oxygen or a halogen, the gap in r²SCAN was typically 30 to 50% narrower than HSE06's, which may itself be too wide."], "values": {"r²SCAN_gap_without_the_coupling_eV": 2.97, "r²SCAN_gap_with_the_coupling_eV": 2.95, "valence_top_at": "zone-boundary point k = (0.5, 0.5, 0.5)", "conduction_bottom_at": "zone-boundary point k = (0.5, 0.5, 0)", "valence_spin_splitting_meV": 0, "valence_spin_splitting_coefficient_α_eV_Å": 0, "conduction_split_off_energy_eV": 0.57, "conduction_spin_splitting_meV": 0, "conduction_spin_splitting_coefficient_α_eV_Å": 0}, "structure": {"cell": {"a": 5.787, "c": 11.235}, "sites": [["K", "2a", 0, 0, 0], ["K", "4d", 0, 0.5, 0.25], ["Ir", "2b", 0, 0, 0.5], ["F", "16m", 0.2007, 0.2007, 0.3967]], "relaxed_in": "r²SCAN", "starting_structure": "a calculated one from the Alexandria database"}, "ground_state": {"method": "r²SCAN", "program": "dft", "energy_above_hull_meV_per_atom": 31, "magnetic_order": "none"}, "notes_on_the_results": {"notes": ["Without the coupling, the conduction edge at the zone-boundary point k = (0.5, 0.5, 0) has three levels within 139 meV. With it, the second pair of levels there lies 71 meV higher than the first, and the third 617 meV higher. That fits one threefold level which the crystal field has split, with a split-off energy of 572 meV, though the levels' orbitals weren't examined.", "Without the coupling, the valence edge isn't a threefold level that lies clear of the other bands, so it gets no split-off energy."]}, "run_times": {"this_property": ["r²SCAN+SOC single point with band energies (12 atoms, 75 k-points, with a search for the band edges over many further k-points): 10 s on 16 vCPUs (Intel Xeon)."]}}